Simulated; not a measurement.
{"property": "capture of carriers at a defect's level", "host": "wurtzite GaN", "formula": "GaN", "space_group": "P6_3mc", "defect": "As on a site of N next to B on a site of Ga", "symbol": "As_N–B_Ga", "level": "(+1/0)", "series": ["Capture at the levels of As_N–B_Ga in wurtzite GaN", "Capture at the (+1/0) level of As_N in wurtzite GaN, alone and with a neighbouring defect", "Capture at the (+1/0) level of B_Ga in wurtzite GaN, alone and with a neighbouring defect"], "method": "Every value is calculated by DFT, and not measured, in our plane-wave PAW DFT code. Each is under its method's name: the screened hybrid HSE06; DD-r²SCAN, which is r²SCAN with a share of 1/ε∞ = 0.184 of unscreened exact exchange; the middle-range hybrid HISS; or plain r²SCAN, whose gap is too narrow. The cell has 156 sites, on r²SCAN's lattice, with one mean-value k-point and smooth cutoffs centred on 480 eV (HSE06 and HISS) and 510 eV (DD-r²SCAN and r²SCAN). Each charge's start came from a search of many sites, shapes and spins in r²SCAN and HSE06, on an earlier build. HSE06 relaxed those starts. To find two states that a downhill path joins, one charge's structure is then given the other charge and relaxed. Each method relaxed both states at those spins, and followed each along the line through the minima, with closed shells kept unpolarised. Lower electronic states were searched for at both minima's structures, and not at the other points. The points take a looser SCF tolerance than the default, which moved a test's energy by under 0.2 meV. Where the carrier leaves its orbital on the defect, the difference of the two curves is extended as a straight line. Levels have Kumagai and Oba's correction (Phys. Rev. B 89, 195205), and count from that method's own band edges. The ions beyond the cell are added, as a second vibration that a point charge displaces, to the relaxation energies, Huang–Rhys factors, light, barriers and cross-sections. Cross-sections follow Alkauskas, Yan and Van de Walle (Phys. Rev. B 90, 075202), on each method's anharmonic curves. All take HSE06's electron–phonon coupling with the bands within 26 meV of the edge, uncorrected for the cell's charge, and a point charge's Sommerfeld factor at HSE06's harmonic mean mass. That analysis is by our own code. There is no spin–orbit coupling, dispersion term, vibrational entropy or narrowing of the gap by vibrations.", "lab_check": {"result": "This kind missed most of the marks that were set before it was compared with measurements. Only its levels passed. The figures are HSE06's, mostly for Si, Ge and GaN, and no gate oxide or silicon nitride was checked.", "levels": "Passed in HSE06 and DD-r²SCAN, and missed in the other two. 55 of 57 were found, and missed by 0.13 eV on average (10% of the gap), and by up to 0.67. DD-r²SCAN's missed by 0.13, HISS's by 0.18 and r²SCAN's by 0.28. Differences within a host missed by 0.14 eV, which is 90% of their mean size, though those over 0.2 eV had the right sign in 93% of pairs. The only three in oxides (Ga₂O₃ and ZnO) were all about 0.4 eV too shallow (34 to 71% of their depth). HSE06's gaps of GaN and AlN are 8% too narrow, and the other hybrids' 5 to 16% too wide. Oxides' gaps may be further off.", "relaxation_energies": "Missed. 20 were too large by 0.17 eV on average (53% of the measured mean), as an offset and not a factor, and the other hybrids' were larger still. In GaN about 0.07 eV of that comes from how the measured ones are defined. Changes within a host were good to 28%, and those over 0.1 eV had the right sign in 96% of pairs. Ten phonon energies were 37% too low, largely as they leave out the ions beyond the cell.", "light": "Missed. All 16 energies were too low, by 0.45 eV on average (17%; DD-r²SCAN's missed by 12% and HISS's by 11%) and by up to 1.3 in ZnO, though changes over 0.2 eV within a host all had the right sign. Ten widths in GaN were within 11% on average, but their order was unreliable.", "cross_sections": "Missed badly. 30 of 44 got a value. The 16 that release under three times their relaxation energy were off by a median factor of 10, and by up to 10⁵. The other 14 were off by a median factor of about 6,000, and by up to 10¹⁰ or more, nearly all too low, as were all 7 at attractive centres.", "barriers": "Missed. The cross-sections' own had a value for only 11, which missed by 0.02 eV on average, or as much as their size. Of the 16 classical barriers on the curves, 8 were under 0.1 eV, and the rest were 0.12 to 2.3 eV. So a high barrier or a small cross-section here doesn't show that the real capture is slow."}, "known_error": "A random sample, of 69 levels of 25 defects, was repeated in HSE06 in a cell about twice as large, at one k-point. In gaps over 2 eV the levels moved by 0.3% of the gap on average, the relaxation energies by 1.5% of their mean and the barriers by 5% of theirs. In narrower gaps those were 1.3%, 7% and 27%, the last mostly in a few cases. Cross-sections typically moved under twofold, but at worst by over 10⁵ (in Ge). By the later, fuller set of those repeats, about one in nine distances between the minima, and one in seven Huang–Rhys factors, moved by 10% or more. Searching 26 crossings in all coordinates changed their barriers by about 20% of their mean, and lowered 5 by over 0.1 eV. In a small cell, VASP's HSE06 repeated 172 sums of the two relaxation energies to 0.3% of their mean in the wider gaps, and to 0.5% in the narrower. In one more it ended in another electronic state, and was 55% higher. A barrier that rests on an extended curve is rough. Searching 61 defects again, with three times the random moves, found a lower state at 7 of their 183 stable charges (4%).", "definitions": "Q is the mass-weighted distance along the straight line from the higher charge's minimum (x = 0) to the lower's (x = 1). A charge's relaxation energy is its energy at the other's structure above its own minimum. Its phonon energy is from the cell's curvature along Q about that minimum, and its Huang–Rhys factor counts the phonons in its relaxation. A barrier on the curves is the least classical energy at which the two states meet, with the carrier at its band's edge. Tunnelling or a crossing off the line can make a real activation energy far lower, and a repulsive centre's field adds to it. Marcus's is (released − λ)²/4λ, for the mean relaxation energy λ, where the two are within twofold. A capture is inverted if it releases more than the final charge's relaxation energy. Light's energies are vertical ones, between the level and that band's edge. They're given where they lie in the gap and both charges keep the carrier on the defect, and don't show that it glows. A width is at half height, for a Gaussian. It takes one vibration along the line for all those in the cell, and so is narrower than they would give wherever soft and stiff ones both take part. A cross-section is for direct capture by many phonons alone, into one final structure, and is the coefficient over √(3kT/m), with the density-of-states mass. It leaves out capture through excited or hydrogen-like states, other vibrations, Auger capture and light, so a real one can be far larger. The carrier is taken to be in its band, though many oxides trap holes by themselves. A host's atom between the sites, with an empty site beside it, has sometimes just swung aside by about 1 Å, with its bonds whole. A small v is a vacancy.", "band_gap_eV": {"HSE06": 3.21, "DD-r²SCAN": 3.69, "HISS": 4.06, "r²SCAN": 2.36}, "level_above_valence_band_eV": {"HSE06": 0.64, "DD-r²SCAN": 0.86, "HISS": 0.9, "r²SCAN": 0.23}, "distance_between_the_minima_u½Å": {"HSE06": 1.25, "DD-r²SCAN": 1.33, "HISS": 1.48, "r²SCAN": 1.04}, "longest_move_of_an_atom_Å": {"HSE06": 0.14, "DD-r²SCAN": 0.16, "HISS": 0.17, "r²SCAN": 0.12}, "part_of_each_relaxation_energy_from_ions_beyond_the_cell_eV": 0.14, "states": [{"charge": 1, "net_spin_μB": 1, "structure_in_HSE06": "One As lies on a 4-fold site of N, with 1 B at 2.22 Å, 3 Ga at 2.31 Å and 3 N at 2.87 to 2.91 Å. One B lies 0.45 Å from a 4-fold site of Ga, with 3 N at 1.57 Å and 1 As at 2.22 Å. Those two atoms are 2.22 Å apart.", "relaxation_is_a_rough_one_from_an_extended_curve_in": "r²SCAN", "relaxation_energy_eV": {"HSE06": 0.54, "DD-r²SCAN": 0.57, "HISS": 0.7, "r²SCAN": 0.38}, "phonon_energy_meV": {"HSE06": 46, "DD-r²SCAN": 45, "HISS": 45, "r²SCAN": 43}, "Huang_Rhys_factor": {"HSE06": 10.0, "DD-r²SCAN": 11.0, "HISS": 14.0, "r²SCAN": 7.0}}, {"charge": 0, "net_spin_μB": 0, "structure_in_HSE06": "One As lies on a 4-fold site of N, with 1 B at 2.02 Å, 3 Ga at 2.28 to 2.29 Å and 3 N at 2.87 to 2.89 Å. One B lies 0.31 Å from a 4-fold site of Ga, with 3 N at 1.63 to 1.65 Å and 1 As at 2.02 Å. Those two atoms are 2.02 Å apart.", "relaxation_energy_eV": {"HSE06": 0.71, "DD-r²SCAN": 0.77, "HISS": 0.9, "r²SCAN": 0.54}, "phonon_energy_meV": {"HSE06": 59, "DD-r²SCAN": 59, "HISS": 59, "r²SCAN": 58}, "Huang_Rhys_factor": {"HSE06": 11.0, "DD-r²SCAN": 12.0, "HISS": 14.0, "r²SCAN": 8.4}}], "electron_capture": {"reaction": "As_N–B_Ga(+1) + e⁻ → As_N–B_Ga(0)", "centre": "attractive", "energy_released_eV": {"HSE06": 2.58, "DD-r²SCAN": 2.83, "HISS": 3.16, "r²SCAN": 2.13}, "Marcus's_barrier_eV": {"HSE06": 1.53, "DD-r²SCAN": 1.75, "HISS": 1.75, "r²SCAN": 1.52}, "emitted_light_eV": {"HSE06": 1.87, "DD-r²SCAN": 2.06, "HISS": 2.26, "r²SCAN": 1.59}, "its_width_at_0_K_eV": {"HSE06": 0.5, "DD-r²SCAN": 0.51, "HISS": 0.54, "r²SCAN": 0.46}, "absorbed_light_that_frees_the_carrier_eV": {"HSE06": 3.11, "DD-r²SCAN": 3.4, "HISS": 3.85}, "doubts_on_the_cross_section": "In HSE06 the capture releases over three times its relaxation energy, where one vibration gives far too little, and other routes usually take over. The coupling is that of one of several orbitals of nearly the same energy, so the carrier's own may differ. An attractive centre often captures much faster through its hydrogen-like states.", "direct_multiphonon_cross_section_at_300_K_cm²": {"HSE06": "under 1e-24", "DD-r²SCAN": "under 1e-24", "HISS": "under 1e-24", "r²SCAN": 4e-23}, "in_HSE06": {"coupling_eV_per_u½Å": 0.0049, "coupling_taken_at": "As_N–B_Ga(0)", "Sommerfeld_factor_at_300_K": 7.4}}, "hole_capture": {"reaction": "As_N–B_Ga(0) + h⁺ → As_N–B_Ga(+1)", "centre": "neutral", "energy_released_eV": {"HSE06": 0.64, "DD-r²SCAN": 0.86, "HISS": 0.9, "r²SCAN": 0.23}, "barrier_rests_on_an_extended_curve_in": "HSE06, DD-r²SCAN, HISS and r²SCAN", "barrier_on_the_curves_eV": {"HSE06": 0.01, "DD-r²SCAN": 0.06, "HISS": 0.02, "r²SCAN": 0.02}, "Marcus's_barrier_eV": {"HSE06": 0.0, "DD-r²SCAN": 0.01, "HISS": 0.0, "r²SCAN": 0.03}, "emitted_light_eV": {"HSE06": 0.1, "DD-r²SCAN": 0.29, "HISS": 0.2}, "absorbed_light_that_frees_the_carrier_eV": {"HSE06": 1.35, "DD-r²SCAN": 1.63, "HISS": 1.8, "r²SCAN": 0.77}, "doubts_on_the_cross_section": "A value over 3.2e-14 cm² passes what s-wave scattering allows at 300 K, so it only shows that the capture is very fast.", "direct_multiphonon_cross_section_at_300_K_cm²": {"HSE06": 7.5e-14, "DD-r²SCAN": 3.3e-14, "HISS": 6.7e-14, "r²SCAN": 3.5e-14}, "its_range_among_the_hybrids_in_decades": 0.4, "in_HSE06": {"coupling_eV_per_u½Å": 0.12, "coupling_taken_at": "As_N–B_Ga(+1)", "Sommerfeld_factor_at_300_K": 1.0, "coefficient_at_300_K_cm³_per_s": 7.5e-07, "cross_section_cm²": {"150 K": 1.1e-13, "450 K": 5.9e-14}, "its_activation_energy_near_300_K_eV": -0.01}}, "agreement_between_methods": {"the_level_lies": {"in the gap's lower half": "HSE06, DD-r²SCAN, HISS and r²SCAN"}, "the_lower_barrier_on_the_curves_is": {"the hole's": "HSE06, DD-r²SCAN, HISS and r²SCAN"}, "the_electron's_capture_is": {"inverted": "HSE06, DD-r²SCAN, HISS and r²SCAN"}, "the_hole's_capture_is": {"inverted": "HSE06, DD-r²SCAN and HISS", "not inverted": "r²SCAN"}, "range_of_λ_among_the_hybrids_as_percent_of_its_mean": 25}, "atoms_in_HSE06": {"orbital_that_takes_the_carrier": "By Löwdin's projections at x = 0.5 and one k-point, which can make like atoms differ, it has 32% on As1 (mostly p), 8% on N2 (mostly p), 8% on N3 (mostly p), 8% on N1 (mostly p) and 7% on B1 (mostly p), and 6% on the half of the atoms that is furthest from the defect.", "bonds_and_near_distances_that_change_most_Å_from_+1_to_0": ["As1–B1 2.221 → 2.021", "N3–B1 1.571 → 1.646", "N1–B1 1.565 → 1.630", "N2–B1 1.567 → 1.630", "Ga4–N2 2.010 → 1.954", "N3–Ga5 2.098 → 2.044"], "columns": "atom | place at x = 0, in Å from the defect's middle | move to x = 1, in Å | moments at x = 0 and 1, in μB | Bader charges likewise", "nearest_atoms": ["As1 | -0.90 -0.52 -0.39 | 0.04 0.03 0.02 | 0.36 0.00 | -0.70 -0.97", "B1 | 0.90 0.52 0.39 | -0.12 -0.07 -0.05 | 0.06 0.00 | 2.03 1.88", "N1 | 0.62 1.91 -0.28 | 0.01 0.04 0.00 | 0.08 0.00 | -1.82 -1.79", "N2 | 1.96 -0.42 -0.28 | 0.05 -0.01 0.00 | 0.08 0.00 | -1.81 -1.79", "N3 | 0.63 0.37 1.93 | -0.01 -0.01 0.04 | 0.08 0.00 | -1.81 -1.79", "Ga1 | -1.03 -2.71 0.34 | -0.02 0.04 -0.02 | 0.02 0.00 | 1.50 1.48", "Ga2 | -2.86 0.46 0.34 | 0.02 -0.04 -0.02 | 0.02 0.00 | 1.50 1.48", "Ga3 | -1.05 -0.60 -2.69 | -0.01 -0.01 0.05 | 0.02 0.00 | 1.52 1.50", "Ga4 | 3.74 0.35 0.25 | -0.02 -0.01 0.00 | 0.01 0.00 | 1.68 1.68", "Ga5 | -1.05 -0.60 2.73 | 0.02 0.01 -0.01 | 0.00 0.00 | 1.69 1.68"]}, "curves_in_HSE06": {"columns": "x | Q in u½Å | the cell's energy in eV above its own minimum, of As_N–B_Ga(+1) | of As_N–B_Ga(0). Brackets mark a point that the curve leaves out, as one charge's electrons are changing their state there or before it, and a dash one that wasn't obtained.", "points": ["-2.64 | -3.30 | 2.598 | (5.337)", "-1.93 | -2.41 | 1.397 | 3.754", "-1.25 | -1.56 | 0.592 | 2.409", "-0.59 | -0.74 | 0.136 | 1.318", "0.00 | 0.00 | 0.000 | 0.565", "0.25 | 0.31 | 0.025 | 0.329", "0.50 | 0.63 | 0.101 | 0.151", "0.75 | 0.94 | 0.226 | 0.039", "1.00 | 1.25 | 0.396 | 0.000", "1.48 | 1.85 | (0.737) | 0.158", "1.92 | 2.40 | – | 0.624", "2.35 | 2.94 | – | 1.426", "2.77 | 3.46 | – | 2.633"]}, "host_crystal": {"primitive_cell_Å": ["3.1839 0.0000 0.0000", "-1.5920 2.7574 0.0000", "0.0000 0.0000 5.1846"], "supercell_matrix": [[3, -1, 1], [-2, -3, 2], [1, -2, -2]], "nearest_image_Å": 12.6, "means_over_directions_in_r²SCAN": {"optical_permittivity": 5.43, "static_permittivity": 9.95, "mean_longitudinal_optical_phonon_meV": 91}, "masses_of_one_band_and_valley_in_HSE06": {"electron": {"density_of_states": 0.2, "harmonic_mean": 0.2}, "hole": {"density_of_states": 1.4, "harmonic_mean": 0.51}}}, "run_times": ["HSE06 relaxation and search for lower electronic states in our DFT code, 3 runs (156 atoms): 23 to 26 s each on one H100.", "HSE06 in our DFT code: both charges' relaxations, the points of both curves, and the searches for lower electronic states (156 atoms): 170 s on one H100.", "HSE06 relaxation of the perfect supercell, and band edges in the primitive cell, in our DFT code (156 atoms): 19 s on one H200.", "HSE06 electron–phonon couplings with the band edges in our DFT code (156 atoms): 127 s on one H100.", "DD-r²SCAN in our DFT code: both charges' relaxations, the points of both curves, and the searches for lower electronic states (156 atoms): 215 s on one H100.", "DD-r²SCAN relaxation of the perfect supercell, and band edges in the primitive cell, in our DFT code (156 atoms): 17 s on one H200.", "HISS in our DFT code: both charges' relaxations, the points of both curves, and the searches for lower electronic states (156 atoms): 242 s on one H100.", "HISS relaxation of the perfect supercell, and band edges in the primitive cell, in our DFT code (156 atoms): 28 s on one H200.", "r²SCAN in our DFT code: both charges' relaxations, the points of both curves, and the searches for lower electronic states (156 atoms): 827 s on 32 vCPUs (AMD EPYC 9755).", "r²SCAN relaxation of the perfect supercell, and band edges in the primitive cell, in our DFT code (156 atoms): 12 s on one H200."]}